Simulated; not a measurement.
{"formula": "Sn2S3", "space_group": "Pnma", "property": "relaxed structure and ground state", "method": {"name": "rVV10", "program": "VASP 6.6.1", "in_general": "The crystal is relaxed with density functional theory in VASP, a plane-wave PAW code, using rVV10, a nonlocal van der Waals functional, with spin. DFT starts from a learned potential's guess (PET-MAD or PET-OMat) where that lies near the starting structure, and from the starting structure too where the guess goes far. A few collinear magnetic orders are tried wherever a moment survives, and the relaxation keeps the starting symmetry unless such an order lowers it. All this is at 0 K, for perfectly ordered crystals, without zero-point energy, spin–orbit coupling or a Hubbard U. VASP gives the energies, forces and stresses, and our own optimiser moves the atoms and the cell, with the stress corrected for the finite cutoff."}, "structure": {"cell": {"a": 9.025, "b": 3.856, "c": 14.077}, "sites": [["Sn", "4c", 0.0104, 0.25, 0.1707], ["Sn", "4c", 0.1679, 0.25, 0.5511], ["S", "4c", 0.0163, 0.25, 0.392], ["S", "4c", 0.1587, 0.25, 0.9927], ["S", "4c", 0.2906, 0.25, 0.7142]], "relaxed_in": "rVV10", "starting_structure": "a measured one from the Crystallography Open Database", "before_relaxation": {"space_group": "Pnma", "cell": {"a": 8.878, "b": 3.751, "c": 14.02}, "sites": [["Sn", "4c", 0.0149, 0.25, 0.1694], ["Sn", "4c", 0.1649, 0.25, 0.552], ["S", "4c", 0.0195, 0.25, 0.3936], ["S", "4c", 0.1612, 0.25, 0.9952], ["S", "4c", 0.2863, 0.25, 0.7125]]}}, "values": {"volume_Å3_per_atom": 24.49, "density_g_per_cm3": 4.52, "formation_energy_eV_per_atom": -0.47, "band_gap_eV": 0.49, "least_direct_gap_eV": 0.55, "magnetic_order": "none"}, "measured": ["Measured at an unlisted temperature: a = 8.878 Å, b = 3.751 Å and c = 14.020 Å (Kniep et al., Acta Crystallographica B, 1982; COD 9011236). The relaxed volume is 4.9% larger. In the measured cell, the relaxed fractional coordinates put every atom within 0.05 Å of its measured place."], "notes_on_the_results": {"notes": ["Relaxed Sn₂S₃: space group Pnma, 20 atoms in the primitive cell, 24.49 Å³ per atom, 4.52 g/cm³", "Neighbours: Sn1 has 4 S (2 at 2.71, 1 at 2.84 and 1 at 3.12 Å) [SnS₄, all to one side, with angles of 76, 84, 91 and 151°; 2 more S at 3.37 Å]. Sn2 has 6 S (1 at 2.55, 3 at 2.62 and 2 at 2.67 Å) [SnS₆ octahedron, angles 86 to 95°]. S1 has 4 Sn (1 at 2.62, 2 at 2.67 and 1 at 3.12 Å). S2 has 3 Sn (2 at 2.62 and 1 at 2.84 Å). S3 has 3 Sn (1 at 2.55 and 2 at 2.71 Å). The shortest Sn–Sn distance is 3.86 Å.", "The strongest bonds, judged by their lengths, form chains, and the shortest contact between those is Sn–S at 3.12 Å.", "Formation energy: −0.470 eV per atom, from grey Sn (space group Fd-3m) and orthorhombic S₈ (space group Fddd).", "Magnetism: no moments survive from a start with parallel spins.", "Band gap (rVV10): 0.49 eV, indirect, from a point near k = (0.13, 0, 0) to a point near k = (0.09, 0, 0.48). At their nearest, the two edges' k-points lie 0.22 Å⁻¹ apart. The least direct gap is 0.55 eV, at a point near k = (0.02, 0, 0.4). Here k is in the reciprocal axes of the conventional cell."]}, "run_times": {"this_calculation": ["VASP, rVV10 single point (20 atoms, 12 k-points, spin-polarised, light settings): 75 s on 32 vCPUs (Intel Xeon).", "The learned potential PET-OMat, finite-difference Hessian to precondition DFT's relaxation, 2 runs (20 atoms): 10 to 11 s each on 4 vCPUs (Intel Xeon).", "VASP, rVV10 relaxation, 2 runs (20 atoms): 4.2 min (48 k-points, 3 steps) and 7.6 min (20 k-points, 7 steps) on 32 vCPUs.", "VASP, rVV10 single point with band energies (20 atoms, 48 k-points, bands at 159 k-points): 9.5 min on 32 vCPUs (AMD EPYC).", "Together these used 12 vCPU-hours."]}}